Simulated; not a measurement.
{"formula": "Ba4CaF10", "space_group": "I4/m", "property": "electronic permittivity and Born charges", "method": {"name": "HSE06 perturbation theory, with the ions held, on the structure from r²SCAN", "program": "dft", "known_error": "In our tests of HSE06 on 19 crystals without moments, the electronic permittivity was typically 2% from the measured one, and at worst 35% too low."}, "notes": ["The indices and the reflectance, at normal incidence, hold well below the gap and above the vibrations, and the polarisability is by Clausius and Mossotti's relation. A single permittivity is a mean over directions, and the single index and the reflectance follow from the mean electronic permittivity. The principal indices are listed lowest first, and the birefringence is their spread.", "Tensors have x along a and y in the plane of a and b, and a Born tensor is that of the atom at its site's listed position, with a row for each direction of the field. An element's sites are numbered in the structure's order.", "The structure's stability wasn't tested in HSE06.", "The remaining notes are on the crystal's structure and ground state.", "The gap of a halide in r²SCAN is typically 25 to 35% too narrow, by our tests."], "values": {"electronic_permittivity": 2.2, "refractive_index": 1.48, "principal_refractive_indices": [1.484, 1.484, 1.485], "birefringence": 0.001, "reflectance_below_the_gap": 0.038, "electronic_polarisability_Å3_per_formula_unit": 18.9, "electronic_permittivity_tensor": [[2.2, 0, 0], [0, 2.2, 0], [0, 0, 2.2]], "born_charges_e": [{"site": "Ba", "mean": 2.57, "tensor": [[2.61, 0.01, 0], [0.01, 2.52, 0], [0, 0, 2.58]]}, {"site": "Ca", "mean": 2.4, "tensor": [[2.4, 0.01, 0], [-0.01, 2.4, 0], [0, 0, 2.4]]}, {"site": "F1", "mean": -1.29, "tensor": [[-1.29, 0, 0], [0, -1.29, 0], [0, 0, -1.28]]}, {"site": "F2", "mean": -1.26, "tensor": [[-1.28, 0.02, 0], [0.02, -1.23, 0.04], [0.01, 0.04, -1.27]]}]}, "structure": {"cell": {"a": 9.548, "c": 6.061}, "sites": [["Ba", "8h", 0.2044, 0.3981, 0], ["Ca", "2a", 0, 0, 0], ["F", "4d", 0, 0.5, 0.25], ["F", "16i", 0.0938, 0.1874, 0.2326]], "relaxed_in": "r²SCAN", "starting_structure": "a calculated one from the Alexandria database"}, "ground_state": {"method": "r²SCAN", "program": "dft", "energy_above_hull_meV_per_atom": 31, "magnetic_order": "none"}, "run_times": {"this_property": ["HSE06 single point (15 atoms, 3×3×3 k-mesh): 9 s on 16 vCPUs (AMD EPYC).", "HSE06 DFPT permittivity and Born charges with their ground state (15 atoms, 3×3×3 k-mesh, further k-points of its own for the field's response): 47 s on 32 vCPUs (Intel Xeon).", "Together these used 27 vCPU-minutes."]}}